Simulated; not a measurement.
{"material": "HfO2 with Al on 12.5% of the cation sites and compensating vacancies on 3.12% of the O sites, with the dopants filling adjacent cation planes in turn, normal to the polar phase's b axis, stress-free", "series": ["HfO2 with 4 Al on cation sites and 2 anion vacancies, in a cell of 32 formula units, stress-free: the dopants' arrangement changes", "HfO2 with 2n Al on cation sites and n anion vacancies, in a cell of 32 formula units, with the dopants filling adjacent cation planes in turn, normal to the polar phase's b axis, stress-free: the number n changes", "HfO2 with 4 X on cation sites and 2 anion vacancies, in a cell of 32 formula units, with the dopants filling adjacent cation planes in turn, normal to the polar phase's b axis, stress-free: the element X changes"], "method": "Plane-wave PAW DFT in our DFT code, with static nuclei, in a neutral periodic cell of 32 formula units, Hf28Al4O62. Structures were searched with the learned potential PET-MAD, which also proposed the steps, and relaxed on r²SCAN+rVV10's forces at the k-point (¼, ¼, ¼). Values in r²SCAN, PBEsol and LDA are each relaxed again in that functional, on its own lattice, and HSE06's are single points on the r²SCAN+rVV10 structures. Energies, gaps and charges are taken on four k-points that include Γ, after a search for lower electronic states, which also tries spin in the main method, and in the others if the gap is narrow. A gap is between the last filled and the first empty level there, a defect's included. The smooth cutoff is centred at 570 eV, or 510 eV in HSE06. The cell's edges are free and its angles held, but for the monoclinic phase's own. The polar phase's long axis is a, its polar and spacer layers alternate along b, and its polar axis is c. Space groups are those of the pure oxides. Each phase was tested for a plateau by relaxing its atoms further, towards 0.001 eV/Å, and then its cell if they moved, and any fall of over 0.5 meV per formula unit was kept. Coordinations are Hoppe's effective ones, with their weighted bond lengths. PET-MAD tried each compensating vacancy or guest anion on each site in turn, separately in each stress-free phase. With several such vacancies that reaches only a few of their arrangements, so a phase's lowest one may lie several to tens of meV per formula unit under the one that is given. The search for the tetragonal phase leans against forms in which Hf and Zr lose their eighth bond, and of two searches for a sevenfold phase, one that keeps it whole is preferred to one that half collapses. Two cells' levels are lined up by the mean electrostatic potential at their O atoms. There is no vibrational, surface or interface energy.", "known_errors": ["The checks against measurements give mean differences, for r²SCAN+rVV10 unless another method is named. Our marks were set beforehand. A value's is in brackets, and changes between compositions or stresses have to be within 50% of their size, with 80% going the right way.", "The polar phase's lattice constants, against measured ones of HfO2 with Ce, Y or Zr and of ZrO2: 0.6% off on 16 values (mark 1%). This met our marks.", "The HSE06 gap, against a film of Hf0.5Zr0.5O2: 6% too high on 1 value (mark 10%). This met our marks.", "The tetragonal phase's energy over the monoclinic's at 0 K, against the heats of that change in hot HfO2 and ZrO2: 28% too high on 2 values (mark 30%); the change is 98% off. This missed our marks.", "Whether the dopants with which one lab found a high remanent polarisation (Y, La, Sr, Ba, Nd, Sm and Er) favour polar over monoclinic HfO2, at 6.25%, more than those with a low one (Al, Ga, In, Mg, Co and Ni): 42 of 42 pairs go the right way. This met our marks. The order within either group wasn't tested.", "Which way HfO2's phases move with more Y, Sr, Ba, Mg or Ce, against experiment: 5 of 6 go the right way. This met our marks. The wrong one is Mg's.", "Other dopants weren't checked, nor the effects of vacancies or strain.", "VASP's r²SCAN+rVV10 differs by 6% on 23 energies (of 36 meV per formula unit on average).", "In undoped crystals, on 33 energies (of 47 meV per formula unit on average), the differences from the RPA are 6% for r²SCAN+rVV10, 33% for r²SCAN, 13% for PBEsol, 35% for LDA and 50% for HSE06.", "A doped cell's stress-free phases are searched twice, the second time harder. So a lower form may remain.", "Another quasi-random arrangement of the dopants changed 84 energies between phases by 24% on average, and 28 meV per formula unit at most."], "doubts": ["Some of these results are doubtful; see the notes after them."], "energy_over_the_polar_phase_meV_per_formula_unit": {"monoclinic (P2₁/c)": {"r²SCAN": -60.2, "PBEsol": -57.0, "LDA": -45.2, "HSE06": -71.8, "methods_agree_on_the_sign": "yes"}, "antipolar orthorhombic (Pbca)": {"r²SCAN+rVV10": 4.5, "r²SCAN": 11.0, "PBEsol": 5.5, "LDA": 1.9, "HSE06": 15.5, "methods_agree_on_the_sign": "too close to tell"}, "tetragonal (P4₂/nmc)": {"r²SCAN+rVV10": -5.5, "r²SCAN": -2.0, "PBEsol": -5.7, "LDA": -16.1, "HSE06": -6.9, "methods_agree_on_the_sign": "too close to tell"}, "non-polar orthorhombic (Pbcn)": {"r²SCAN+rVV10": 62.2, "r²SCAN": 26.4, "PBEsol": 61.1, "HSE06": 9.2, "methods_agree_on_the_sign": "yes among these, but there is no value in LDA"}}, "lowest_of_these": {"r²SCAN+rVV10": "monoclinic", "r²SCAN": "monoclinic", "PBEsol": "monoclinic", "LDA": "monoclinic", "HSE06": "monoclinic"}, "changes": {"from": "HfO2 with Al on 12.5% of the cation sites and compensating vacancies on 3.12% of the O sites, stress-free", "the polar phase's own energy, in meV per formula unit": {"r²SCAN+rVV10": -40.4, "r²SCAN": -35.8, "PBEsol": -35.2, "LDA": -39.1, "methods_agree_on_the_sign": "yes"}, "the monoclinic (P2₁/c) phase's energy over the polar phase's, in meV per formula unit": {"r²SCAN+rVV10": 11.0, "r²SCAN": -1.2, "PBEsol": 7.2, "LDA": 14.6, "HSE06": -10.6, "methods_agree_on_the_sign": "no", "note": "In the other case a lower cell wasn't counted."}, "the antipolar orthorhombic (Pbca) phase's energy over the polar phase's, in meV per formula unit": {"r²SCAN+rVV10": 8.2, "r²SCAN": 3.8, "PBEsol": 8.2, "LDA": 10.8, "HSE06": 2.6, "methods_agree_on_the_sign": "yes", "note": "In the other case a lower cell wasn't counted."}, "the tetragonal (P4₂/nmc) phase's energy over the polar phase's, in meV per formula unit": {"methods_agree_on_the_sign": "yes", "note": "In the other case the tetragonal cell has lost many of its eighth bonds, and a lower cell wasn't counted."}, "the non-polar orthorhombic (Pbcn) phase's energy over the polar phase's, in meV per formula unit": {"r²SCAN+rVV10": 45.2, "r²SCAN": 41.6, "PBEsol": 44.1, "HSE06": 43.4, "methods_agree_on_the_sign": "yes among these, but there is no value in LDA", "note": "In the other case a lower cell wasn't counted. Its record lists a further doubt on this."}, "the polar phase's gap, in eV": {"r²SCAN+rVV10": 0.1, "r²SCAN": 0.12, "PBEsol": 0.12, "LDA": 0.14, "HSE06": 0.12, "methods_agree_on_the_sign": "yes", "note": "In the other case a lower cell wasn't counted."}, "the polar phase's last filled and first empty levels, in eV": {"HSE06": [-0.02, 0.11]}}, "phases": {"polar orthorhombic (Pca2₁)": {"search": "PET-MAD relaxed 219 starts, of which 173 kept this phase, and r²SCAN+rVV10 refined 18.", "r²SCAN+rVV10": {"a_b_c_A": [5.212, 4.959, 5.036], "volume_per_cation_site_A3": 32.54, "by_element": {"Al": {"coordination": 4.8, "bond_A": 1.865, "bader_charge_e": 2.59}, "Hf": {"coordination": 6.6, "bond_A": 2.121, "bader_charge_e": 2.73}, "O": {"coordination": 3.2, "bond_A": 2.079, "bader_charge_e": -1.4}}, "mean_anion_shifts_from_fluorite_A": {"tetragonal_along_a": 0.361, "polar_along_c": 0.239, "antipolar_along_c": 0.313}, "rms_shift_from_the_pure_phase_A": 0.22}, "r²SCAN": {"a_b_c_A": [5.231, 4.971, 5.053]}, "PBEsol": {"a_b_c_A": [5.21, 4.962, 5.035]}, "LDA": {"a_b_c_A": [5.162, 4.921, 4.989]}, "gap_eV": {"r²SCAN+rVV10": 4.45, "r²SCAN": 4.55, "PBEsol": 3.99, "LDA": 3.95, "HSE06": 5.63}, "lowest_sites_found": [{"what": "anion vacancy", "bonded_sites": ["Al", "Al", "Hf", "Hf"], "nearest_dopant_A": 2.1, "nearest_vacancy_A": 2.5}, {"what": "anion vacancy", "bonded_sites": ["Al", "Al", "Hf"], "nearest_dopant_A": 2.1, "nearest_vacancy_A": 2.5}]}, "monoclinic (P2₁/c)": {"search": "PET-MAD relaxed 187 starts, of which 184 kept this phase, and r²SCAN+rVV10 refined 12.", "r²SCAN+rVV10": {"a_b_c_A": [5.284, 5.082, 5.108], "angles_deg": [90.0, 90.0, 99.5], "volume_per_cation_site_A3": 33.83, "by_element": {"Al": {"coordination": 4.5, "bond_A": 1.846, "bader_charge_e": 2.59}, "Hf": {"coordination": 6.5, "bond_A": 2.113, "bader_charge_e": 2.72}, "O": {"coordination": 3.2, "bond_A": 2.074, "bader_charge_e": -1.4}}}, "r²SCAN": {"a_b_c_A": [5.299, 5.096, 5.123], "angles_deg": [90.0, 90.0, 99.6]}, "PBEsol": {"a_b_c_A": [5.275, 5.083, 5.122], "angles_deg": [90.0, 90.0, 99.8]}, "LDA": {"a_b_c_A": [5.223, 5.038, 5.082], "angles_deg": [90.0, 90.0, 99.8]}, "gap_eV": {"r²SCAN+rVV10": 4.64, "r²SCAN": 4.65, "PBEsol": 4.01, "LDA": 3.94, "HSE06": 5.77}, "last_filled_and_first_empty_levels'_shifts_from_the_polar_phase_eV": {"HSE06": [0.16, 0.29]}, "lowest_sites_found": [{"what": "anion vacancy", "bonded_sites": ["Al", "Al", "Hf"], "nearest_dopant_A": 2.0, "nearest_vacancy_A": 2.8}, {"what": "anion vacancy", "bonded_sites": ["Al", "Al", "Hf"], "nearest_dopant_A": 2.0, "nearest_vacancy_A": 2.8}]}, "antipolar orthorhombic (Pbca)": {"search": "PET-MAD relaxed 187 starts, of which 180 kept this phase, and r²SCAN+rVV10 refined 16.", "r²SCAN+rVV10": {"a_b_c_A": [5.185, 4.937, 5.016], "volume_per_cation_site_A3": 32.1, "by_element": {"Al": {"coordination": 5.1, "bond_A": 1.9, "bader_charge_e": 2.59}, "Hf": {"coordination": 6.6, "bond_A": 2.123, "bader_charge_e": 2.72}, "O": {"coordination": 3.3, "bond_A": 2.088, "bader_charge_e": -1.4}}}, "r²SCAN": {"a_b_c_A": [5.197, 4.951, 5.032]}, "PBEsol": {"a_b_c_A": [5.184, 4.94, 5.015]}, "LDA": {"a_b_c_A": [5.14, 4.898, 4.968]}, "gap_eV": {"r²SCAN+rVV10": 4.48, "r²SCAN": 4.51, "PBEsol": 3.92, "LDA": 3.91, "HSE06": 5.61}, "last_filled_and_first_empty_levels'_shifts_from_the_polar_phase_eV": {"HSE06": [0.15, 0.13]}, "lowest_sites_found": [{"what": "anion vacancy", "bonded_sites": ["Al", "Al", "Hf"], "nearest_dopant_A": 2.1, "nearest_vacancy_A": 2.8}, {"what": "anion vacancy", "bonded_sites": ["Al", "Al", "Hf", "Hf"], "nearest_dopant_A": 2.2, "nearest_vacancy_A": 2.8}]}, "tetragonal (P4₂/nmc)": {"search": "PET-MAD relaxed 219 starts, of which 206 kept this phase, and r²SCAN+rVV10 refined 18.", "r²SCAN+rVV10": {"a_b_c_A": [5.107, 5.003, 5.045], "volume_per_cation_site_A3": 32.22, "by_element": {"Al": {"coordination": 4.2, "bond_A": 1.802, "bader_charge_e": 2.59}, "Hf": {"coordination": 6.7, "bond_A": 2.135, "bader_charge_e": 2.73}, "O": {"coordination": 3.1, "bond_A": 2.079, "bader_charge_e": -1.4}}, "rms_shift_from_the_pure_phase_A": 0.3, "share_of_Hf_and_Zr_with_eight_bonds_of_those_that_vacancies_allow": 0.71}, "r²SCAN": {"a_b_c_A": [5.124, 5.014, 5.057]}, "PBEsol": {"a_b_c_A": [5.103, 5.005, 5.044]}, "LDA": {"a_b_c_A": [5.053, 4.962, 5.001]}, "gap_eV": {"r²SCAN+rVV10": 4.69, "r²SCAN": 4.7, "PBEsol": 4.15, "LDA": 4.14, "HSE06": 5.88}, "last_filled_and_first_empty_levels'_shifts_from_the_polar_phase_eV": {"HSE06": [0.11, 0.36]}, "lowest_sites_found": [{"what": "anion vacancy", "bonded_sites": ["Hf", "Hf", "Hf", "Hf"], "nearest_dopant_A": 5.3, "nearest_vacancy_A": 5.6}, {"what": "anion vacancy", "bonded_sites": ["Al", "Hf", "Hf", "Hf"], "nearest_dopant_A": 2.0, "nearest_vacancy_A": 5.6}]}, "non-polar orthorhombic (Pbcn)": {"search": "PET-MAD relaxed 235 starts, of which 204 kept this phase, and r²SCAN+rVV10 refined 18.", "r²SCAN+rVV10": {"a_b_c_A": [5.593, 4.855, 5.178], "volume_per_cation_site_A3": 35.15, "by_element": {"Al": {"coordination": 4.7, "bond_A": 1.845, "bader_charge_e": 2.59}, "Hf": {"coordination": 5.8, "bond_A": 2.076, "bader_charge_e": 2.73}, "O": {"coordination": 2.8, "bond_A": 2.04, "bader_charge_e": -1.4}}}, "r²SCAN": {"a_b_c_A": [5.654, 4.841, 5.212]}, "PBEsol": {"a_b_c_A": [5.615, 4.853, 5.184]}, "gap_eV": {"r²SCAN+rVV10": 4.61, "r²SCAN": 4.67, "PBEsol": 4.13, "HSE06": 5.74}, "last_filled_and_first_empty_levels'_shifts_from_the_polar_phase_eV": {"HSE06": [-0.23, -0.12]}, "lowest_sites_found": [{"what": "anion vacancy", "bonded_sites": ["Al", "Al", "Hf"], "nearest_dopant_A": 2.1, "nearest_vacancy_A": 2.6}, {"what": "anion vacancy", "bonded_sites": ["Al", "Al", "Hf"], "nearest_dopant_A": 2.1, "nearest_vacancy_A": 2.6}]}}, "r²SCAN+rVV10_structure_of_the_polar_phase": {"cell_A": [[10.424, 0.0, 0.0], [0.0, 9.917, 0.0], [0.0, 0.0, 10.072]], "fractional_positions": {"Al": "0.0200 0.9807 0.0329; 0.0135 0.0160 0.4490; 0.2496 0.9935 0.8050; 0.7197 0.0016 0.7598", "Hf": "0.9816 0.2377 0.2307; 0.9848 0.2327 0.7486; 0.0157 0.5054 0.0030; 0.0122 0.5086 0.5012; 0.9806 0.7396 0.2570; 0.9716 0.7418 0.7637; 0.2345 0.0156 0.2457; 0.2645 0.2382 0.9876; 0.2779 0.2472 0.4931; 0.2358 0.5082 0.2540; 0.2293 0.5144 0.7468; 0.2628 0.7383 0.0055; 0.2582 0.7590 0.5047; 0.5180 0.0089 0.9949; 0.5264 0.0137 0.5022; 0.4839 0.2400 0.2412; 0.4868 0.2430 0.7488; 0.5167 0.5096 0.9986; 0.5143 0.5178 0.4983; 0.4830 0.7436 0.2541; 0.4795 0.7479 0.7526; 0.7329 0.0108 0.2411; 0.7678 0.2299 0.9818; 0.7766 0.2417 0.4923; 0.7353 0.5044 0.2511; 0.7311 0.5075 0.7442; 0.7642 0.7464 0.0041; 0.7709 0.7564 0.5065", "O": "0.1249 0.1349 0.0993; 0.1200 0.1548 0.3649; 0.1468 0.1404 0.8147; 0.0701 0.4084 0.1767; 0.1834 0.4161 0.4344; 0.0675 0.4109 0.6750; 0.1812 0.4087 0.9242; 0.1315 0.6448 0.1307; 0.1151 0.6489 0.3811; 0.1228 0.6649 0.6330; 0.1139 0.6465 0.8808; 0.0621 0.9135 0.1946; 0.1730 0.9276 0.4399; 0.1718 0.9149 0.9446; 0.3798 0.1041 0.1181; 0.3716 0.1059 0.3683; 0.3986 0.1243 0.6131; 0.3735 0.0966 0.8702; 0.3126 0.3374 0.1736; 0.4285 0.3482 0.4178; 0.3155 0.3462 0.6743; 0.4329 0.3372 0.9273; 0.3833 0.6058 0.1269; 0.3631 0.6129 0.3784; 0.3774 0.6181 0.6267; 0.3635 0.6034 0.8771; 0.3115 0.8390 0.1887; 0.4315 0.8452 0.4396; 0.2955 0.8612 0.6957; 0.4259 0.8398 0.9337; 0.6316 0.1466 0.1161; 0.6202 0.1510 0.3697; 0.6693 0.1244 0.6200; 0.6146 0.1401 0.8656; 0.5664 0.4116 0.1777; 0.6810 0.4088 0.4300; 0.5667 0.4098 0.6722; 0.6826 0.4068 0.9211; 0.6329 0.6444 0.1249; 0.6152 0.6455 0.3745; 0.6314 0.6504 0.6246; 0.6134 0.6466 0.8729; 0.5639 0.9113 0.1767; 0.6823 0.9101 0.4192; 0.5683 0.9130 0.6857; 0.6831 0.9107 0.9256; 0.8849 0.0905 0.0996; 0.8722 0.1031 0.3594; 0.9763 0.1173 0.5886; 0.8488 0.1098 0.8327; 0.8138 0.3325 0.1709; 0.9317 0.3505 0.4082; 0.8227 0.3438 0.6659; 0.9364 0.3333 0.9311; 0.8826 0.6005 0.1282; 0.8623 0.6138 0.3809; 0.8798 0.6119 0.6308; 0.8650 0.6090 0.8759; 0.8135 0.8363 0.1839; 0.9359 0.8521 0.4339; 0.8258 0.8628 0.6866; 0.9356 0.8471 0.9429"}}, "notes_on_the_results": {"doubts": ["In LDA, the Pbcn phase relaxed to a structure nearer to the tetragonal phase. It ended 0.38 Å rms from the pure tetragonal phase, with 6 atoms over 0.7 Å from its sites, and 21% of the way to the polar phase."]}, "run_times": ["one phase's search with PET-MAD, and its r²SCAN+rVV10 relaxations in our DFT code, 10 runs (94 atoms): 688 to 5,150 s each on 8 vCPUs (AMD EPYC, Intel Xeon).", "tighter r²SCAN+rVV10 relaxations of the phases in our DFT code, 5 runs (94 atoms): 61 to 137 s each on 8 vCPUs (AMD EPYC, Intel Xeon).", "r²SCAN+rVV10 single points in our DFT code, with a search for lower electronic states and Bader charges (94 atoms): 1,552 s on 8 vCPUs (AMD EPYC).", "the phases, bands and saddle relaxed again in r²SCAN, in our DFT code, with steps from PET-MAD (94 atoms): 2,199 s on 8 vCPUs (AMD EPYC).", "tighter r²SCAN relaxations of the phases in our DFT code (94 atoms): 546 s on 8 vCPUs (Intel Xeon).", "r²SCAN single points in our DFT code, with a search for lower electronic states (94 atoms): 817 s on 8 vCPUs (AMD EPYC).", "the phases, bands and saddle relaxed again in PBEsol, in our DFT code, with steps from PET-MAD (94 atoms): 1,828 s on 8 vCPUs (AMD EPYC).", "tighter PBEsol relaxations of the phases in our DFT code (94 atoms): 317 s on 8 vCPUs (AMD EPYC).", "PBEsol single points in our DFT code, with a search for lower electronic states (94 atoms): 264 s on 8 vCPUs (Intel Xeon).", "the phases, bands and saddle relaxed again in LDA, in our DFT code, with steps from PET-MAD (94 atoms): 6,580 s on 8 vCPUs (Intel Xeon).", "tighter LDA relaxations of the phases in our DFT code (94 atoms): 150 s on 8 vCPUs (AMD EPYC).", "LDA single points in our DFT code, with a search for lower electronic states (94 atoms): 288 s on 8 vCPUs (Intel Xeon).", "HSE06 single points in our DFT code, with a search for lower electronic states (94 atoms): 1,994 s on 16 vCPUs (AMD EPYC 9R45).", "r²SCAN+rVV10 single points in our DFT code, with a search for lower electronic states (94 atoms): 448 s on 8 vCPUs (Intel Xeon).", "HSE06 single points in our DFT code, with a search for lower electronic states (94 atoms): 87 s on one H100."]}